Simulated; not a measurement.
{"property": "formation energy and charge levels of a defect in a 2D semiconductor or insulator", "host": "monolayer MoS₂ (2H)", "formula": "MoS2", "defect": "an adatom of S", "symbol": "S_ad", "series": ["Adatoms on monolayer MoS₂, with what is put in changing", "Monolayers with S as an adatom, with the host changing", "S_ad in monolayer MoS₂, with the biaxial strain changing"], "method": "Plane-wave PAW DFT in our DFT code, on a free-standing monolayer that repeats only in its plane, with no symmetry and no vibrations. r²SCAN+rVV10 made 76 rough relaxations in a cell of 48 sites at one k-point, from different sites, remade bonds, random moves and net spins, and from the lowest neutral shapes among 120 relaxations in the learned potential PET-MAD and in another. r²SCAN+rVV10 relaxed the lowest few at each charge in the main cell of 108 sites at Γ, and HSE06, which has no dispersion here, relaxed the lowest few of those, and each charge's shape at the next. r²SCAN+rVV10 also tried HSE06's lowest. rev-vdW-DF2 relaxed only r²SCAN+rVV10's lowest, or failing that HSE06's. Each of these three functionals has its own lattice, which is held. Forces were brought under 0.025 eV/Å. The charges from −2 to +2 were tried. The screened hybrid is a single point on HSE06's structure. It is r²SCAN with a share of exact exchange that follows the sheet's calculated screening, from 6% at short range to 100% at long range. Spin–orbit coupling is only in the values that name it, which are single points with any moment along the normal. Each listed charge's lowest state in the main cell was tested by our DFT code's search for lower electronic states. A charged cell is corrected to a lone defect by our own form of the dielectric-slab correction (after Komsa and others, Phys. Rev. X 4, 031044), with r²SCAN+rVV10's static polarisabilities and the far atoms' potentials. The large cell has 243 sites.", "lab_check_and_known_error": "This kind missed its lab check for levels, sites and ionisation energies, and passed it for the type of doping. The levels were measured by tunnelling in Mo and W dichalcogenides on substrates, while these sheets are free, and are themselves uncertain by 0.1 to 0.35 eV. With spin–orbit shifts added, HSE06's one-electron levels missed 21 measured depths by 0.30 eV on average (14% of the gap, against a mark of 10%), mostly by being shallower, and ordered 87% of clearly different pairs rightly. Its charge transition levels missed 12 by 0.29 eV (15%), the screened hybrid's by 0.27 (14%), and both ordered only 55% rightly. HSE06 had the measured type of doping in 24 of 26 cases, and the site, shape or spin in 10 of 14, some of them measured on thicker crystals, and two hosts' ionisation energies missed by 3% on average. Before doubtful measurements were set aside those were 25 of 29, 10 of 15 and, for three hosts, 6%. No formation energy was checked against a measurement. In r²SCAN+rVV10, and mostly in Mo and W dichalcogenides, a cell about twice as large moved formation energies and levels by 0.02 eV on average (under 1% of the mean energy or gap), though a shallow carrier's can move by 0.2. In that functional VASP repeated 49 formation energies to 0.02 eV on average (0.7% of their mean size), and 99 levels to under 0.01 eV (0.3% of the gap). In 59 cases from across this kind, a search with three times the starts found an HSE06 state that was over 0.1 eV lower (4% of a typical gap) at 10 of 195 charges, by up to 0.85 eV, though at none in a Mo or W dichalcogenide.", "definitions": "A defect counts as named while its guests stay near their sites and no other atom leaves its own by most of a bond. Other defects of the same atoms, such as swaps, weren't searched in full. Charge transition levels are thermodynamic, between the lowest shapes and spins found at each charge, and include the weakly screened energy of charging a sheet in vacuum. Of the band gaps, only the screened hybrid's and G₀W₀'s have that energy too, so a level just beyond another method's edge (a negative depth) can be inside a free sheet's gap. The screened hybrid's depths can be a few tenths of an eV too large, as its gap is mostly wider than G₀W₀'s and lacks spin–orbit coupling. A substrate or a dielectric would narrow the gap, and make donors and acceptors shallower. A carrier spreads over the cell if its mean weight on the outer half of the atoms is over 60% of that on all. A charge that is only such a carrier isn't counted, and a method that doesn't hold a charge has no value for its levels. A defect that is positive at mid-gap acts as a donor, and one that is negative as an acceptor, while a neutral one may still be a deep trap. There two charges are given where a level lies within 0.1 eV, and a neutral defect's spread carrier counts as given up. The screening length is 2π times the in-plane polarisability. One-electron levels are Kohn–Sham eigenvalues above that method's valence band, aligned by the far atoms with no charge correction. They're among the ten bands on either side of the last filled one, less those that spread over the cell. Without spin or spin–orbit coupling each holds two electrons. HSE06's solid reservoirs have r²SCAN+rVV10's cells, which are scaled to its own minimum unless they hold layers, chains or molecules. In a limit that is rich in one of the host's elements, the monolayer sets the other's, and no further compound is considered. A method in which the monolayer is unstable against its elements has no such limits. Heights count from the bent sheet, and nearest atoms are in Å from the defect's middle, with z along the normal. Moments are Hirshfeld's. A small v is a vacancy.", "notes": ["In r²SCAN+rVV10 the level to the charge +2 lies well inside the valence band, and isn't listed.", "At the charge -1, r²SCAN+rVV10 didn't hold a further electron at the defect.", "At the charge -2, r²SCAN+rVV10 didn't hold a further electron at the defect.", "In the screened hybrid the charge +1 is stable over less than 0.15 eV, which is within the method's error."], "host_values": {"lattice_constants_Å": {"HSE06": [3.15], "r²SCAN+rVV10": [3.172], "rev-vdW-DF2": [3.17]}, "bonds_in_HSE06_Å": {"Mo–S": [2.39]}, "band_gap_eV": {"HSE06": 2.22, "screened hybrid": 2.75, "r²SCAN+rVV10": 1.77, "rev-vdW-DF2": 1.73, "r²SCAN+rVV10 with spin–orbit coupling": 1.73, "G₀W₀ from r²SCAN, on HSE06's structure": 2.49}, "valence_band_from_the_vacuum_eV": {"HSE06": -6.38, "screened hybrid": -6.66, "r²SCAN+rVV10": -6.16, "rev-vdW-DF2": -6.16, "r²SCAN+rVV10 with spin–orbit coupling": -6.12}, "static_screening_length_in_r²SCAN+rVV10_Å": 42.2, "formation_energy_eV_per_formula_unit": {"HSE06": -2.92, "r²SCAN+rVV10": -2.78, "rev-vdW-DF2": -2.68}}, "formation_energy_when_neutral_eV": {"from α-S": {"HSE06": 1.15, "r²SCAN+rVV10": 1.04, "rev-vdW-DF2": 1.03, "r²SCAN+rVV10 in the large cell": 1.04}, "Mo-rich": {"HSE06": 2.61, "r²SCAN+rVV10": 2.43, "rev-vdW-DF2": 2.37}, "S-rich": {"HSE06": 1.15, "r²SCAN+rVV10": 1.04, "rev-vdW-DF2": 1.03}}, "energy_released_as_the_free_neutral_atom_joins_the_sheet_eV": {"HSE06": 1.67, "r²SCAN+rVV10": 2.03, "rev-vdW-DF2": 2.12, "r²SCAN+rVV10 in the large cell": 2.03}, "charge_with_the_Fermi_level_at_mid_gap": {"HSE06": "0", "screened hybrid": "0", "r²SCAN+rVV10": "0", "rev-vdW-DF2": "0"}, "charges_stable_within_the_gap": {"HSE06": [0], "screened hybrid": [1, 0]}, "charge_transition_levels": [{"transition": "(+1/0)", "caution": "Some of these results are doubtful; see the notes after them.", "from_the_vacuum_eV": {"HSE06": -6.62, "screened hybrid": -6.58}, "above_the_valence_band_eV": {"HSE06": -0.25, "screened hybrid": 0.08}, "below_the_conduction_band_eV": {"HSE06": 2.47, "screened hybrid": 2.68}, "notes_on_the_results": {"caution": ["The defect overlaps its images, so this value depends on the cell's size."]}}], "agreement_of_the_methods": "HSE06, r²SCAN+rVV10 and rev-vdW-DF2 agree on the sign of the formation energy from the elements, and span 0.12 eV, or 10% of the largest. HSE06, screened hybrid, r²SCAN+rVV10 and rev-vdW-DF2 agree on its charge at mid-gap. From the vacuum, the 2 functionals' (+1/0) levels span 0.04 eV, or 2% of HSE06's gap.", "states": [{"charge": 1, "method": "HSE06", "net_spin_μB": 1, "structure": "One S lies 1.88 Å beyond the sheet's outer plane of atoms, in line with a site of S along the normal, with 1 S at 1.93 Å.", "largest_moments_μB": ["S 0.18", "Mo 0.10"], "Bader_charges_e": ["S -0.03"], "one_electron_levels_in_the_gap_eV": {"HSE06": ["0.21: down, empty, 60% on Mo, 40% on S"]}, "charge_correction_eV": 0.72, "nearest_atoms": ["S 0.00 0.00 3.43", "S 0.03 0.01 1.50", "S -3.10 0.03 1.55", "S -1.52 -2.72 1.55", "S -1.53 2.76 1.55", "S 1.63 -2.72 1.55", "S 1.64 2.75 1.55", "S 3.21 0.03 1.55"]}, {"charge": 0, "method": "HSE06", "net_spin_μB": 0, "structure": "One S lies 1.88 Å beyond the sheet's outer plane of atoms, in line with a site of S along the normal, with 1 S at 1.93 Å.", "Bader_charges_e": ["S -0.14"], "one_electron_levels_in_the_gap_eV": {"HSE06": [], "r²SCAN+rVV10 with spin–orbit coupling": []}, "nearest_atoms": ["S 0.00 0.00 3.42", "S 0.00 0.00 1.50", "S -1.58 2.73 1.54", "S -1.57 -2.73 1.54", "S -3.15 0.00 1.54", "S 1.58 2.73 1.54", "S 1.57 -2.73 1.54", "S 3.15 0.00 1.54"]}], "lowest_neutral_shapes_of_the_search": [{"method": "r²SCAN+rVV10, roughly, in the small cell", "above_the_lowest_eV": 0.0, "net_spin_μB": 0, "structure": "One S lies 1.89 Å beyond the sheet's outer plane of atoms, in line with a site of S along the normal, with 1 S at 1.93 Å."}, {"method": "r²SCAN+rVV10, roughly, in the small cell", "above_the_lowest_eV": 1.91, "net_spin_μB": 0, "structure": "One S lies 1.01 Å beyond the sheet's outer plane of atoms, with 1 S at 1.98 Å and 1 Mo at 2.57 Å. Of the host's atoms, these have drawn apart: Mo–S from 2.40 to 3.30 Å."}], "run_times": ["r²SCAN+rVV10 single point in our DFT code (48 atoms): 16 s on 4 vCPUs (AMD EPYC).", "r²SCAN+rVV10 rough relaxations of the search, up to eight in turn, in our DFT code, 13 runs (49 atoms): 42 to 2,416 s each on 4 vCPUs (AMD EPYC, Intel Xeon).", "relaxations with a learned potential, and not DFT (49 atoms): 9 s on one shared H100.", "relaxations with the learned potential PET-MAD, and not DFT (49 atoms): 116 s on 16 vCPUs (AMD EPYC).", "r²SCAN+rVV10 single point in our DFT code, 3 runs (108 to 109 atoms): 24 to 38 s each on 16 vCPUs (AMD EPYC).", "r²SCAN+rVV10 relaxation in our DFT code, 8 runs (109 atoms): 30 to 297 s each on 16 vCPUs (AMD EPYC, Intel Xeon).", "HSE06 single point in our DFT code (108 atoms): 13 s on one H200.", "HSE06 relaxation in our DFT code (109 atoms): 65 s on 16 vCPUs (AMD EPYC).", "HSE06 relaxation in our DFT code (109 atoms): 16 s on one H100.", "HSE06 search for a lower electronic state in our DFT code (109 atoms): 39 s on one H100.", "screened hybrid single point in our DFT code (108 atoms): 22 s on one H200.", "screened hybrid single point with a search for a lower electronic state in our DFT code (109 atoms): 88 s on one H100.", "rev-vdW-DF2 single point in our DFT code (108 atoms): 21 s on 16 vCPUs (AMD EPYC).", "rev-vdW-DF2 relaxation with a search for a lower electronic state in our DFT code, 2 runs (109 atoms): 36 to 394 s each on 16 vCPUs (AMD EPYC, Intel Xeon).", "HSE06 search for a lower electronic state in our DFT code (109 atoms): 792 s on 16 vCPUs (AMD EPYC).", "r²SCAN+rVV10 search for a lower electronic state in our DFT code (109 atoms): 181 s on 16 vCPUs (AMD EPYC).", "screened hybrid single point with a search for a lower electronic state in our DFT code (109 atoms): 792 s on 16 vCPUs (AMD EPYC).", "r²SCAN+rVV10 spin–orbit single point in our DFT code (108 atoms): 10 s on one H200.", "r²SCAN+rVV10 spin–orbit single point with a search for a lower electronic state in our DFT code (109 atoms): 101 s on 32 vCPUs (AMD EPYC).", "r²SCAN+rVV10 single point in our DFT code (243 atoms): 14 s on one H200.", "r²SCAN+rVV10 relaxation in our DFT code (244 atoms): 48 s on 32 vCPUs (AMD EPYC)."]}